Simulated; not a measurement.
{"material": "amorphous SiO₂/largely crystalline HfO₂ with an oxide layer of 50% Gd and 50% Ti", "family": "dipole layers between amorphous silica and largely crystalline hafnia", "design": {"dopant": "Gd", "codopant": "Ti", "share": 50}, "added_cations_1e14_per_cm2": {"Gd": 3.63, "Ti": 3.63}, "method": "Learned potentials made this structure. NEP89 quenched the two films, and PET-MAD relaxed them, and then, with every mass set to 25 u, melted the middle of the stack at 5000 K, held it at 3200 K for 4.5 ps, cooled it to 1400 K in 9 ps and then to 100 K, and relaxed it. r²SCAN in VASP at 420 eV (PAW, Γ point, dipole correction) then relaxed it for up to 12 steps, towards 0.12 eV/Å. Atoms tagged 0 stayed where the potentials put them, and those tagged 2 moved as one body. A threshold shift is the vacuum step of a blank, which is the same stack with a layer of HfO₂, less this stack's. The learned potential is poor for open 4f shells, so it melted Y in place of Gd, and only the DFT relaxation tells the two apart. There Gd is trivalent, with its 4f electrons held in the core, so their levels are left out of the gap. Our DFT code has no PAW file of Eu, Gd or Yb with 4f in the core, so VASP calculated these cells. The undoped ones are our DFT code's.", "check_against_measurements": "This method missed its check: for six elements, differences between mean shifts were 0.32 V off, where 0.25 was allowed and predicting no change gives 0.44. That supports a large change's direction, and not its size. The other quantities are unchecked. Measured with Gd alone, in other stacks: about −0.35 V from a cap of unknown dose, though +0.11 V without the gate's silicon overlayer (Caraveo-Frescas et al., Applied Physics Letters, 2012). Measured with Ti alone, in other stacks: about +0.25 V for 1 nm of its oxide (Maeng et al., Applied Physics Letters 96, 082905, 2010).", "limits": "There is no silicon channel, gate metal or fixed charge, and the layer was put at the interface by hand. The potentials have no explicit long-range electrostatics. PET-MAD's energies favour large dipoles more than r²SCAN's do, so it probably exaggerates differences between layers. The slab's free faces can set its gap. The melt's height is fixed by an assumed volume for each oxide, which the added thickness mostly repeats.", "note": "This is one small glass. Its step scatters from glass to glass by 0.6 to 1.2 V, depending on the layer, so only the mean of many is a prediction. A state's shares are of its weight inside VASP's PAW spheres, and another division would give other shares.", "zero_of_the_shifts": "The blank only adds HfO₂ to HfO₂, which should shift nothing, yet its vacuum step lies 0.26 ± 0.05 V from that of the stack with no layer, for an unknown cause. So the zero of these shifts is unsure by about that much, and those from the blank were mostly more negative than the measured ones.", "threshold_shift_of_all_cells_V": {"mean": -0.309, "standard_error": 0.072, "cells": 126, "mean_from_the_stack_with_no_layer": -0.04}, "r2SCAN": {"vacuum_step_hafnia_less_silica_eV": -0.15, "slab_gap_eV": 2.642, "highest_filled_state_shares": {"Si": 0.0, "O": 0.93, "Hf": 0.07, "Gd": 0.0, "Ti": 0.0}, "lowest_empty_state_shares": {"Si": 0.0, "O": 0.09, "Hf": 0.05, "Gd": 0.02, "Ti": 0.85}, "threshold_shift_V": -1.254, "largest_force_left_eV_per_angstrom": 0.098, "dopants": {"Gd": {"effective_coordination_number": 5.24, "oxygen_bond_angstrom": 2.307, "share_of_its_oxygens_on_Si": 0.3, "share_of_its_oxygens_on_Hf": 0.65}, "Ti": {"effective_coordination_number": 4.52, "oxygen_bond_angstrom": 1.905, "share_of_its_oxygens_on_Si": 0.1, "share_of_its_oxygens_on_Hf": 0.8}}, "Si_O_Si_bridges": 45, "oxygens_on_one_Si": 6, "O_O_bonds": 0}, "structure_from_the_learned_potentials": {"cell_angstrom": [10.5, 10.5, 29.0], "elements": "Si O Si O O Si Si O Si O O O O Si O Si O O O O Si O Si O O Si Si Si O O O O Si O O Si O O O Si O O O Si O Si O O O O O O O Si Si O O O O O O O Si Si Si O Si O O Si O O O Hf O O O Hf Hf O Hf O O O O O O O O O O Hf O O O Hf O O O Hf O O O O O Hf O O O Hf O Hf O Hf Hf O Hf O O O O O Hf Hf O Hf Hf O O O Hf O Hf Hf O O Hf O O O Hf O Hf Hf O O O O O O O Gd Gd O Ti Ti Gd O Gd O O O Ti O O Ti", "tags": "0000110001101111111110100001111010101101010011010100110011100000000011001221112122121221222111111121221122212212212212111222111122122112212221111111111111111111111111", "positions_angstrom": [[4.75, 7.036, 8.617], [2.42, 5.132, 5.871], [0.911, 1.338, 6.136], [9.968, 1.146, 5.367], [8.553, 1.111, 12.044], [7.236, 5.598, 9.218], [4.015, 5.354, 6.249], [6.361, 6.863, 8.827], [9.177, 10.267, 5.8], [10.225, 7.544, 9.825], [5.72, 0.791, 11.845], [8.077, 5.046, 7.97], [3.629, 5.834, 14.058], [4.303, 0.569, 11.049], [6.335, 4.547, 10.059], [9.778, 6.178, 10.601], [2.338, 3.982, 10.468], [9.782, 6.05, 12.212], [4.558, 0.798, 9.461], [1.97, 8.761, 9.668], [1.518, 4.782, 9.304], [4.184, 5.686, 7.858], [2.986, 8.233, 10.869], [8.884, 2.545, 8.082], [4.571, 6.675, 5.461], [6.017, 2.934, 6.224], [1.333, 4.062, 6.465], [7.102, 1.546, 11.37], [2.357, 7.472, 12.149], [8.374, 7.814, 13.537], [3.68, 9.63, 11.411], [9.097, 10.41, 7.44], [2.119, 2.918, 11.657], [2.568, 8.235, 5.48], [3.12, 1.588, 11.594], [8.727, 3.839, 7.109], [0.327, 10.237, 12.209], [7.062, 1.332, 9.747], [7.56, 3.459, 6.019], [8.448, 6.254, 13.209], [10.188, 4.301, 6.472], [7.048, 3.039, 12.007], [1.618, 2.688, 5.63], [0.97, 7.788, 8.833], [1.78, 6.328, 8.875], [10.12, 0.926, 11.456], [4.386, 8.223, 7.557], [0.61, 2.272, 11.746], [6.209, 0.022, 7.476], [9.881, 0.775, 9.866], [0.701, 8.116, 7.298], [10.209, 9.089, 5.28], [0.006, 4.878, 9.92], [3.963, 4.351, 13.486], [6.171, 10.5, 5.846], [0.667, 1.459, 7.736], [8.23, 6.172, 10.295], [4.77, 4.409, 12.084], [4.13, 7.357, 10.079], [5.818, 1.536, 5.385], [7.659, 10.104, 5.27], [1.819, 3.884, 7.986], [4.148, 8.184, 5.934], [5.887, 1.155, 8.586], [1.2, 8.951, 5.994], [4.926, 4.071, 5.832], [9.696, 1.158, 8.326], [5.078, 9.391, 5.345], [3.829, 9.86, 14.303], [6.326, 4.469, 11.689], [1.77, 10.483, 6.006], [5.759, 2.565, 7.795], [1.592, 7.519, 19.943], [4.318, 2.47, 23.306], [0.317, 9.473, 21.717], [3.775, 6.146, 18.409], [3.144, 7.39, 15.966], [2.808, 0.338, 18.55], [6.984, 7.72, 22.203], [7.066, 9.315, 18.042], [4.32, 5.968, 23.304], [3.174, 0.72, 23.727], [0.954, 6.282, 17.706], [5.616, 7.718, 23.675], [6.44, 5.987, 17.811], [0.32, 5.972, 21.717], [5.568, 9.472, 21.719], [9.251, 7.553, 19.621], [0.365, 4.22, 23.672], [8.094, 2.47, 21.914], [8.096, 5.97, 21.912], [6.622, 10.083, 16.229], [9.093, 2.65, 19.036], [1.267, 3.622, 17.734], [8.422, 10.359, 15.472], [5.44, 5.78, 19.613], [4.168, 4.127, 19.806], [6.73, 0.807, 20.073], [8.424, 4.22, 23.725], [7.952, 7.391, 18.201], [5.565, 2.471, 21.718], [3.176, 7.721, 23.726], [4.288, 0.626, 19.91], [9.008, 7.428, 16.518], [0.314, 2.469, 21.714], [9.569, 2.469, 23.302], [3.173, 4.22, 23.73], [3.912, 8.889, 18.91], [5.615, 4.219, 23.675], [9.572, 9.469, 23.305], [3.535, 2.284, 18.173], [9.569, 5.969, 23.302], [0.368, 0.721, 23.674], [0.12, 6.15, 19.594], [1.732, 4.22, 22.201], [2.846, 9.471, 21.915], [1.25, 2.238, 16.121], [5.568, 5.969, 21.718], [6.45, 1.502, 15.452], [6.779, 4.242, 19.982], [1.354, 4.288, 20.036], [8.426, 0.722, 23.73], [4.32, 9.47, 23.304], [6.982, 0.72, 22.204], [8.287, 3.602, 16.51], [5.68, 9.594, 19.643], [4.76, 2.376, 16.219], [6.445, 7.624, 19.984], [2.843, 2.471, 21.916], [2.847, 5.969, 21.915], [0.517, 2.458, 19.424], [5.616, 0.722, 23.676], [1.732, 0.719, 22.2], [2.428, 7.631, 18.099], [0.658, 6.377, 14.806], [8.094, 9.47, 21.921], [1.734, 7.72, 22.201], [1.609, 0.852, 20.095], [8.425, 7.717, 23.729], [0.367, 7.721, 23.673], [6.982, 4.22, 22.201], [0.005, 3.587, 15.351], [5.28, 2.351, 19.654], [9.844, 5.332, 16.138], [3.838, 4.279, 16.756], [6.159, 2.779, 17.88], [0.951, 1.18, 17.79], [1.427, 8.815, 14.384], [2.55, 3.584, 13.083], [7.068, 5.619, 12.541], [0.263, 1.017, 14.854], [4.908, 6.072, 15.988], [9.745, 8.739, 14.849], [9.056, 5.334, 18.255], [2.086, 7.14, 14.101], [7.89, 3.73, 18.25], [8.647, 2.059, 14.922], [2.231, 9.45, 17.124], [1.96, 0.271, 13.564], [4.681, 0.217, 16.933], [2.992, 1.766, 15.335], [5.565, 8.414, 15.823], [3.804, 9.24, 15.887], [8.601, 5.389, 14.571], [4.95, 3.717, 14.609], [2.93, 4.247, 18.332]]}, "structure_after_r2SCAN": {"cell_angstrom": [10.5, 10.5, 29.0], "elements": "Si O Si O O Si Si O Si O O O O Si O Si O O O O Si O Si O O Si Si Si O O O O Si O O Si O O O Si O O O Si O Si O O O O O O O Si Si O O O O O O O Si Si Si O Si O O Si O O O Hf O O O Hf Hf O Hf O O O O O O O O O O Hf O O O Hf O O O Hf O O O O O Hf O O O Hf O Hf O Hf Hf O Hf O O O O O Hf Hf O Hf Hf O O O Hf O Hf Hf O O Hf O O O Hf O Hf Hf O O O O O O O Gd Gd O Ti Ti Gd O Gd O O O Ti O O Ti", "tags": "0000110001101111111110100001111010101101010011010100110011100000000011001221112122121221222111111121221122212212212212111222111122122112212221111111111111111111111111", "positions_angstrom": [[4.75, 7.036, 8.617], [2.42, 5.132, 5.871], [0.911, 1.338, 6.136], [9.968, 1.146, 5.367], [8.53, 1.108, 12.027], [7.252, 5.612, 9.211], [4.015, 5.354, 6.249], [6.361, 6.863, 8.827], [9.177, 10.267, 5.8], [10.258, 7.552, 9.86], [5.706, 0.763, 11.808], [8.077, 5.046, 7.97], [3.605, 5.826, 13.878], [4.295, 0.552, 11.009], [6.396, 4.508, 10.019], [9.766, 6.178, 10.592], [2.287, 3.986, 10.45], [9.735, 5.955, 12.185], [4.553, 0.768, 9.424], [1.991, 8.785, 9.602], [1.491, 4.791, 9.286], [4.184, 5.686, 7.858], [2.97, 8.239, 10.822], [8.884, 2.545, 8.082], [4.571, 6.675, 5.461], [6.017, 2.934, 6.224], [1.333, 4.062, 6.465], [7.08, 1.53, 11.354], [2.287, 7.457, 12.043], [8.359, 7.838, 13.373], [3.645, 9.631, 11.38], [9.097, 10.41, 7.44], [2.093, 2.889, 11.602], [2.568, 8.235, 5.48], [3.126, 1.596, 11.499], [8.727, 3.839, 7.109], [0.232, 10.133, 12.191], [7.062, 1.337, 9.733], [7.56, 3.459, 6.019], [8.39, 6.263, 13.141], [10.188, 4.301, 6.472], [7.015, 3.017, 12.006], [1.618, 2.688, 5.63], [0.97, 7.788, 8.833], [1.781, 6.33, 8.866], [10.087, 0.856, 11.442], [4.386, 8.223, 7.557], [0.617, 2.177, 11.708], [6.209, 0.022, 7.476], [9.855, 0.741, 9.853], [0.701, 8.116, 7.298], [10.209, 9.089, 5.28], [-0.035, 4.886, 9.859], [3.933, 4.337, 13.355], [6.171, 10.5, 5.846], [0.667, 1.459, 7.736], [8.226, 6.251, 10.263], [4.722, 4.371, 11.938], [4.133, 7.362, 10.069], [5.818, 1.536, 5.385], [7.659, 10.104, 5.27], [1.819, 3.884, 7.986], [4.148, 8.184, 5.934], [5.887, 1.155, 8.586], [1.2, 8.951, 5.994], [4.926, 4.071, 5.832], [9.696, 1.158, 8.326], [5.078, 9.391, 5.345], [3.919, 9.938, 14.138], [6.301, 4.445, 11.643], [1.77, 10.483, 6.006], [5.759, 2.565, 7.795], [1.539, 7.478, 19.696], [4.249, 2.435, 23.028], [0.249, 9.438, 21.44], [3.741, 6.114, 18.167], [3.092, 7.339, 15.788], [2.726, 0.323, 18.3], [6.915, 7.684, 21.926], [6.997, 9.286, 17.785], [4.251, 5.933, 23.027], [3.106, 0.685, 23.45], [0.897, 6.265, 17.467], [5.548, 7.683, 23.398], [6.429, 5.941, 17.604], [0.251, 5.937, 21.44], [5.499, 9.437, 21.442], [9.218, 7.54, 19.381], [0.296, 4.184, 23.395], [8.025, 2.434, 21.637], [8.027, 5.935, 21.635], [6.537, 10.066, 15.991], [9.027, 2.633, 18.842], [1.157, 3.617, 17.515], [8.326, 10.36, 15.249], [5.392, 5.745, 19.372], [4.129, 4.098, 19.566], [6.646, 0.781, 19.792], [8.355, 4.185, 23.448], [7.907, 7.395, 17.987], [5.496, 2.436, 21.441], [3.107, 7.686, 23.449], [4.214, 0.573, 19.644], [8.998, 7.454, 16.343], [0.246, 2.434, 21.437], [9.5, 2.434, 23.025], [3.104, 4.185, 23.453], [3.882, 8.833, 18.618], [5.546, 4.184, 23.398], [9.503, 9.434, 23.028], [3.458, 2.264, 17.963], [9.5, 5.934, 23.025], [0.299, 0.686, 23.397], [0.058, 6.128, 19.354], [1.664, 4.185, 21.924], [2.777, 9.436, 21.638], [1.166, 2.291, 15.899], [5.499, 5.934, 21.44], [6.356, 1.481, 15.238], [6.716, 4.208, 19.741], [1.308, 4.252, 19.786], [8.357, 0.687, 23.452], [4.251, 9.435, 23.027], [6.914, 0.685, 21.927], [8.285, 3.524, 16.32], [5.616, 9.562, 19.381], [4.697, 2.345, 16.029], [6.397, 7.594, 19.723], [2.774, 2.436, 21.639], [2.778, 5.934, 21.638], [0.446, 2.425, 19.182], [5.547, 0.686, 23.399], [1.663, 0.684, 21.923], [2.377, 7.604, 17.88], [0.594, 6.42, 14.648], [8.026, 9.435, 21.644], [1.666, 7.685, 21.924], [1.552, 0.831, 19.835], [8.357, 7.682, 23.452], [0.298, 7.686, 23.396], [6.913, 4.185, 21.924], [-0.017, 3.656, 15.094], [5.199, 2.298, 19.414], [9.831, 5.342, 15.994], [3.717, 4.229, 16.513], [6.065, 2.782, 17.639], [0.892, 1.185, 17.54], [1.539, 8.846, 14.305], [2.519, 3.548, 13.023], [7.005, 5.62, 12.475], [0.198, 1.022, 14.685], [4.893, 6.033, 15.842], [9.773, 8.805, 14.68], [9.009, 5.319, 18.045], [2.078, 7.122, 13.997], [7.828, 3.713, 18.043], [8.562, 2.063, 14.66], [2.139, 9.413, 16.921], [1.989, 0.302, 13.438], [4.613, 0.202, 16.738], [2.912, 1.75, 15.165], [5.49, 8.374, 15.643], [3.736, 9.216, 15.692], [8.498, 5.433, 14.518], [4.945, 3.706, 14.449], [2.86, 4.216, 18.13]]}, "run_times": ["melt and quench of 2 cells with the learned potential PET-MAD, 64 runs (166 atoms): 3,699 to 5,642 s each on 4 vCPUs (AMD EPYC).", "r²SCAN relaxation in VASP, 128 runs (166 atoms): 1,316 to 18,866 s each on 16 vCPUs (AMD EPYC, Intel Xeon).", "HSE06 single point in VASP, 4 runs (166 atoms): 1,279 to 2,992 s each on 16 vCPUs (AMD EPYC, Intel Xeon)."]}